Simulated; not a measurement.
{"material": "amorphous SiO₂/largely crystalline HfO₂ with an oxide layer of 50% B and 50% Mo", "family": "dipole layers between amorphous silica and largely crystalline hafnia", "design": {"dopant": "Mo", "codopant": "B", "share": 50}, "added_cations_1e14_per_cm2": {"B": 3.63, "Mo": 3.63}, "method": "Learned potentials made this structure. NEP89 quenched the two films, and PET-MAD relaxed them, and then, with every mass set to 25 u, melted the middle of the stack at 5000 K, held it at 3200 K for 4.5 ps, cooled it to 1400 K in 9 ps and then to 100 K, and relaxed it. r²SCAN at 500 eV (PAW, Γ point, dipole correction) then relaxed it for up to 12 steps, towards 0.12 eV/Å. Atoms tagged 0 stayed where the potentials put them, and those tagged 2 moved as one body. The undoped stacks' and crystalline oxides' values were calculated beforehand in the DFT code, with the same PAW files. A threshold shift is the vacuum step of a blank, which is the same stack with a layer of HfO₂, less this stack's.", "check_against_measurements": "This method missed its check: for six elements, differences between mean shifts were 0.32 V off, where 0.25 was allowed and predicting no change gives 0.44. That supports a large change's direction, and not its size. The other quantities are unchecked. No measured shift was compared for B. No measured shift was compared for Mo.", "limits": "There is no silicon channel, gate metal or fixed charge, and the layer was put at the interface by hand. The potentials have no explicit long-range electrostatics. PET-MAD's energies favour large dipoles more than r²SCAN's do, so it probably exaggerates differences between layers. The slab's free faces can set its gap. The melt's height is fixed by an assumed volume for each oxide, which the added thickness mostly repeats.", "note": "This is one small glass. Its step scatters from glass to glass by 0.6 to 1.2 V, depending on the layer, so only the mean of many is a prediction. A state's shares are as the DFT code divides it among the atoms, and another division would give other shares.", "zero_of_the_shifts": "The blank only adds HfO₂ to HfO₂, which should shift nothing, yet its vacuum step lies 0.26 ± 0.05 V from that of the stack with no layer, for an unknown cause. So the zero of these shifts is unsure by about that much, and those from the blank were mostly more negative than the measured ones. This layer's mean shift is negative from the blank and positive from the stack with no layer, so the calculation doesn't show which way it moves a threshold.", "threshold_shift_of_all_cells_V": {"mean": -0.224, "standard_error": 0.072, "cells": 122, "mean_from_the_stack_with_no_layer": 0.048}, "r2SCAN": {"vacuum_step_hafnia_less_silica_eV": -0.77, "slab_gap_eV": 1.777, "highest_filled_state_shares": {"O": 0.95, "Si": 0.0, "Hf": 0.05, "Mo": 0.0, "B": 0.0}, "lowest_empty_state_shares": {"O": 0.39, "Si": 0.02, "Hf": 0.0, "Mo": 0.59, "B": 0.0}, "threshold_shift_V": -0.73, "largest_force_left_eV_per_angstrom": 0.083, "dopants": {"B": {"effective_coordination_number": 2.96, "oxygen_bond_angstrom": 1.372, "share_of_its_oxygens_on_Si": 0.5, "share_of_its_oxygens_on_Hf": 0.5}, "Mo": {"effective_coordination_number": 4.0, "oxygen_bond_angstrom": 1.787, "share_of_its_oxygens_on_Si": 0.38, "share_of_its_oxygens_on_Hf": 0.25}}, "Si_O_Si_bridges": 42, "oxygens_on_one_Si": 12, "O_O_bonds": 0}, "structure_from_the_learned_potentials": {"cell_angstrom": [10.5, 10.5, 30.0], "elements": "O Si O O O O Si O O O Si O O O Si O O Si O Si O Si O O O Si O Si Si O Si Si O O O O Si O O O O O Si O O O O O Si Si Si Si O O O O O O O O Si O O Si Si Si O O Si O Si O O Hf O Hf Hf Hf Hf O Hf O Hf Hf O O Hf O Hf O Hf O Hf O O Hf O O O Hf O Hf O O O O O O O O O O Hf O O O O O O O O O O O Hf Hf Hf O Hf O O Hf O O O O Hf O Hf O Hf O O O O O O O O Mo O B O O O O O O O O Mo O O O Mo B Mo B B O", "tags": "01010000100110100100010101110100001000111101111011010101101111101001001111221122122112121211222211111221222112212122211112221221111212111222212111111111111111111111111111", "positions_angstrom": [[2.121, 7.28, 5.347], [6.625, 9.619, 9.683], [10.264, 1.556, 8.082], [1.284, 1.193, 12.332], [2.691, 8.242, 7.837], [8.355, 8.876, 6.902], [4.831, 10.38, 6.231], [0.05, 10.174, 6.122], [3.79, 8.899, 14.453], [6.27, 8.581, 8.47], [0.687, 0.964, 6.859], [3.047, 8.61, 11.255], [1.38, 2.433, 10.027], [10.127, 7.461, 5.719], [2.43, 7.105, 11.246], [0.096, 8.623, 8.134], [5.405, 4.219, 6.497], [6.081, 4.356, 9.529], [1.073, 3.748, 7.687], [0.381, 2.865, 8.842], [3.674, 9.359, 5.653], [8.576, 3.996, 10.522], [3.021, 3.514, 5.824], [7.049, 0.63, 9.275], [0.8, 4.905, 5.364], [0.442, 0.395, 13.456], [9.679, 10.192, 12.612], [2.27, 8.864, 15.068], [0.868, 6.426, 5.931], [6.464, 2.897, 8.831], [1.425, 3.586, 6.112], [3.498, 0.993, 8.454], [4.831, 1.484, 5.757], [4.603, 10.494, 7.824], [4.123, 0.153, 12.508], [6.742, 6.724, 6.74], [9.913, 8.779, 6.672], [4.023, 2.496, 8.056], [3.31, 0.58, 10.01], [3.451, 5.844, 11.209], [2.581, 5.258, 14.563], [8.841, 4.678, 11.957], [6.857, 8.356, 6.984], [4.706, 4.641, 13.288], [3.091, 3.18, 11.84], [7.517, 5.011, 9.856], [5.261, 3.992, 10.837], [1.055, 6.288, 7.55], [4.091, 4.455, 11.84], [9.907, 4.312, 13.1], [1.317, 7.613, 8.44], [1.399, 6.257, 14.056], [0.813, 2.128, 5.709], [1.575, 6.912, 12.59], [2.126, 0.716, 7.601], [5.433, 6.473, 14.929], [1.526, 7.443, 15.122], [6.137, 9.443, 5.988], [9.826, 3.87, 9.529], [1.434, 7.146, 9.969], [3.876, 9.975, 11.056], [0.666, 3.725, 12.278], [8.581, 7.671, 13.012], [5.452, 5.758, 7.111], [4.842, 9.906, 13.739], [3.242, 7.932, 6.319], [4.287, 6.706, 6.504], [5.312, 9.535, 10.554], [4.372, 2.923, 6.513], [5.309, 5.519, 8.717], [1.619, 2.609, 11.622], [10.458, 5.521, 14.025], [4.315, 2.096, 20.848], [7.569, 5.938, 19.418], [2.525, 3.433, 22.631], [4.275, 4.847, 23.117], [4.226, 5.809, 19.059], [9.693, 3.417, 20.516], [4.275, 10.094, 23.131], [6.029, 5.959, 22.837], [5.898, 8.423, 20.517], [9.524, 3.429, 22.635], [0.775, 4.844, 23.117], [2.427, 8.321, 20.549], [5.05, 3.352, 15.556], [2.524, 0.707, 22.835], [9.556, 8.48, 20.466], [4.274, 8.72, 24.603], [0.795, 0.74, 19.51], [7.771, 3.471, 24.59], [4.319, 0.696, 19.373], [5.511, 0.429, 14.874], [9.526, 2.178, 24.219], [2.524, 8.681, 22.647], [4.271, 3.475, 24.588], [0.776, 10.092, 23.131], [1.32, 9.736, 14.114], [9.354, 4.858, 18.873], [0.81, 4.534, 21.022], [0.952, 3.914, 17.596], [5.995, 1.81, 19.052], [7.777, 4.845, 23.121], [0.774, 6.279, 24.648], [9.546, 10.121, 19.114], [4.275, 1.036, 24.648], [6.022, 3.434, 22.633], [6.022, 8.682, 22.648], [10.469, 2.528, 18.716], [7.777, 4.611, 20.977], [0.776, 1.034, 24.649], [0.778, 3.473, 24.588], [10.44, 3.261, 16.041], [2.525, 7.426, 24.227], [4.265, 4.597, 20.898], [7.78, 6.278, 24.651], [9.525, 0.702, 22.84], [6.027, 0.707, 22.837], [2.335, 9.724, 18.928], [4.275, 0.822, 17.238], [3.046, 1.315, 14.667], [0.801, 9.828, 21.021], [9.526, 5.957, 22.833], [9.523, 8.678, 22.646], [4.275, 6.28, 24.646], [6.042, 3.229, 20.5], [7.774, 10.092, 23.133], [6.025, 2.182, 24.218], [5.96, 7.075, 18.945], [2.533, 3.286, 20.569], [7.707, 9.853, 20.975], [0.712, 1.998, 21.019], [2.526, 2.183, 24.217], [2.545, 4.514, 18.932], [2.524, 5.959, 22.832], [0.484, 5.873, 17.521], [0.713, 7.379, 20.439], [7.629, 0.519, 19.295], [7.775, 1.033, 24.652], [9.526, 7.425, 24.227], [0.775, 8.72, 24.603], [6.027, 7.428, 24.228], [5.951, 9.814, 19.068], [7.77, 8.719, 24.604], [4.134, 7.214, 20.664], [6.628, 8.687, 16.41], [4.124, 5.454, 16.927], [2.365, 9.254, 16.64], [9.236, 3.172, 14.018], [8.207, 10.034, 14.561], [6.997, 10.217, 15.845], [5.996, 4.597, 19.009], [9.946, 6.052, 18.332], [9.184, 7.162, 18.65], [7.707, 0.668, 17.152], [2.527, 1.744, 19.152], [10.466, 1.295, 14.709], [7.759, 9.151, 10.823], [4.196, 9.803, 20.942], [2.963, 7.583, 18.416], [6.228, 9.187, 13.158], [3.833, 2.026, 15.993], [8.039, 2.14, 20.412], [7.973, 2.443, 10.589], [2.559, 3.032, 16.684], [4.396, 5.182, 15.166], [7.166, 1.97, 9.566], [8.086, 9.206, 12.659], [10.042, 2.576, 14.969], [2.572, 8.769, 17.893], [7.758, 7.364, 20.79]]}, "structure_after_r2SCAN": {"cell_angstrom": [10.5, 10.5, 30.0], "elements": "O Si O O O O Si O O O Si O O O Si O O Si O Si O Si O O O Si O Si Si O Si Si O O O O Si O O O O O Si O O O O O Si Si Si Si O O O O O O O O Si O O Si Si Si O O Si O Si O O Hf O Hf Hf Hf Hf O Hf O Hf Hf O O Hf O Hf O Hf O Hf O O Hf O O O Hf O Hf O O O O O O O O O O Hf O O O O O O O O O O O Hf Hf Hf O Hf O O Hf O O O O Hf O Hf O Hf O O O O O O O O Mo O B O O O O O O O O Mo O O O Mo B Mo B B O", "tags": "01010000100110100100010101110100001000111101111011010101101111101001001111221122122112121211222211111221222112212122211112221221111212111222212111111111111111111111111111", "positions_angstrom": [[2.121, 7.28, 5.347], [6.614, 9.613, 9.711], [10.264, 1.556, 8.082], [1.092, 1.361, 12.358], [2.691, 8.242, 7.837], [8.355, 8.876, 6.902], [4.831, 10.38, 6.231], [0.05, 10.174, 6.122], [3.613, 8.82, 14.481], [6.27, 8.581, 8.47], [0.687, 0.964, 6.859], [3.029, 8.601, 11.223], [1.397, 2.483, 10.028], [10.127, 7.461, 5.719], [2.342, 7.135, 11.28], [0.096, 8.623, 8.134], [5.405, 4.219, 6.497], [6.043, 4.379, 9.591], [1.073, 3.748, 7.687], [0.381, 2.865, 8.842], [3.674, 9.359, 5.653], [8.569, 4.01, 10.494], [3.021, 3.514, 5.824], [7.058, 0.625, 9.32], [0.8, 4.905, 5.364], [0.309, 0.501, 13.478], [9.531, 10.276, 12.688], [2.077, 8.946, 15.076], [0.868, 6.426, 5.931], [6.352, 2.874, 8.96], [1.425, 3.586, 6.112], [3.498, 0.993, 8.454], [4.831, 1.484, 5.757], [4.603, 10.494, 7.824], [4.022, 0.106, 12.55], [6.742, 6.724, 6.74], [9.913, 8.779, 6.672], [4.023, 2.496, 8.056], [3.287, 0.588, 10.011], [3.335, 5.861, 11.344], [2.536, 5.521, 14.488], [8.844, 4.745, 11.895], [6.857, 8.356, 6.984], [4.646, 4.717, 13.414], [3.119, 3.175, 11.872], [7.512, 5.001, 9.801], [5.275, 4.159, 10.958], [1.055, 6.288, 7.55], [4.056, 4.508, 11.954], [9.922, 4.373, 13.023], [1.317, 7.613, 8.44], [1.262, 6.4, 14.045], [0.813, 2.128, 5.709], [1.403, 7.073, 12.58], [2.126, 0.716, 7.601], [5.542, 6.47, 15.122], [1.227, 7.584, 15.127], [6.137, 9.443, 5.988], [9.807, 3.861, 9.497], [1.405, 7.136, 9.962], [3.837, 9.977, 11.063], [0.734, 3.936, 12.19], [8.532, 7.715, 13.119], [5.452, 5.758, 7.111], [4.7, 9.812, 13.782], [3.242, 7.932, 6.319], [4.287, 6.706, 6.504], [5.284, 9.583, 10.557], [4.372, 2.923, 6.513], [5.309, 5.519, 8.717], [1.609, 2.708, 11.625], [10.388, 5.544, 14.032], [3.708, 2.418, 20.866], [6.972, 6.267, 19.444], [1.908, 3.767, 22.656], [3.659, 5.181, 23.142], [3.638, 6.122, 19.101], [9.09, 3.742, 20.54], [3.658, 10.429, 23.155], [5.413, 6.293, 22.861], [5.291, 8.747, 20.549], [8.907, 3.764, 22.66], [0.158, 5.179, 23.142], [1.822, 8.634, 20.588], [4.779, 3.552, 15.799], [1.908, 1.041, 22.859], [8.964, 8.792, 20.501], [3.657, 9.055, 24.627], [0.194, 1.044, 19.532], [7.154, 3.806, 24.614], [3.726, 1.014, 19.404], [5.282, 0.295, 14.977], [8.909, 2.513, 24.243], [1.908, 9.015, 22.672], [3.655, 3.809, 24.612], [0.16, 10.427, 23.155], [1.287, 9.874, 14.04], [8.711, 5.142, 18.892], [0.208, 4.855, 21.024], [0.406, 4.146, 17.586], [5.395, 2.125, 19.074], [7.16, 5.179, 23.145], [0.158, 6.613, 24.672], [8.949, 10.43, 19.157], [3.659, 1.37, 24.672], [5.406, 3.769, 22.658], [5.406, 9.017, 22.672], [9.896, 2.853, 18.748], [7.162, 4.945, 21.003], [0.159, 1.369, 24.673], [0.161, 3.808, 24.612], [9.958, 3.306, 16.067], [1.909, 7.76, 24.251], [3.645, 4.921, 20.92], [7.164, 6.613, 24.675], [8.908, 1.036, 22.864], [5.411, 1.042, 22.861], [1.719, 9.981, 18.882], [3.706, 1.102, 17.261], [2.902, 1.631, 14.598], [0.222, 10.152, 21.037], [8.91, 6.291, 22.857], [8.907, 9.013, 22.67], [3.658, 6.614, 24.671], [5.449, 3.548, 20.526], [7.157, 10.427, 23.157], [5.409, 2.517, 24.242], [5.348, 7.392, 18.997], [1.925, 3.594, 20.592], [7.09, 10.19, 20.998], [0.103, 2.308, 21.037], [1.909, 2.518, 24.241], [1.98, 4.773, 18.908], [1.907, 6.294, 22.856], [-0.15, 6.079, 17.488], [0.111, 7.692, 20.517], [7.032, 0.839, 19.322], [7.159, 1.368, 24.677], [8.91, 7.76, 24.251], [0.159, 9.055, 24.627], [5.41, 7.762, 24.252], [5.358, 10.128, 19.082], [7.154, 9.053, 24.628], [3.533, 7.535, 20.718], [6.587, 8.756, 16.634], [3.751, 5.79, 16.922], [2.105, 9.433, 16.613], [9.278, 3.138, 13.819], [8.021, 10.087, 14.629], [6.808, 10.26, 15.932], [5.401, 4.909, 19.042], [9.335, 6.301, 18.328], [8.638, 7.445, 18.678], [7.269, 0.927, 17.173], [1.927, 2.037, 19.158], [10.345, 1.316, 14.803], [7.693, 9.139, 10.902], [3.573, 10.129, 20.953], [2.371, 7.819, 18.468], [6.098, 9.131, 13.2], [3.391, 2.348, 16.052], [7.436, 2.467, 20.424], [7.974, 2.459, 10.614], [2.049, 3.364, 16.582], [4.297, 5.362, 15.263], [7.129, 1.965, 9.635], [7.978, 9.228, 12.755], [9.856, 2.595, 14.948], [2.069, 9.012, 17.907], [7.164, 7.7, 20.804]]}, "run_times": ["melt and quench of 2 cells with the learned potential PET-MAD, 64 runs (170 atoms): 2,168 to 5,358 s each on 4 vCPUs (AMD EPYC, Intel Xeon).", "r²SCAN relaxation, 128 runs (170 atoms): 112 to 1,341 s each on 16 vCPUs (AMD EPYC, Intel Xeon).", "HSE06 single point, 4 runs (170 atoms): 652 to 922 s each on 16 vCPUs (AMD EPYC, Intel Xeon)."]}